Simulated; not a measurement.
{"step": "CH2C(C)C(C)CO* → CH2C(C)CC* + CO*", "face": "Ru(0001)", "about": "Part of a network of reactions for the thermal atomic layer deposition of Ru on itself. The slab was cut from the crystal at rev-vdW-DF2's lattice (a = 2.711, c = 4.276 Å), and is 6.4 Å thick, with its lowest 50% of atoms held. In rev-vdW-DF2's tests of this slab with Cl, CO and an adatom, a finer k-mesh than the energies' moved an energy of adsorption by up to 0.01 eV (0.5%), a wider cell (where the site was the same) by 0.01 eV (0.6%), and more held layers by 0.07 eV (3.3%), where the percentages are of those energies' mean size.", "method": "Plane-wave PAW DFT in our DFT code. rev-vdW-DF2 made the structures and vibrations, from starts that learned potentials proposed, and r²SCAN+rVV10, optB88-vdW and RPBE are single points on those structures. optB88-vdW is close kin to rev-vdW-DF2, so their agreement shows little, and RPBE has no dispersion, so it binds large fragments too weakly. A star marks what is adsorbed. Each fragment is alone in its cell on a clean face, where a film that grows is crowded and rough. Energies are electronic, with no zero-point energy unless they say so. The slab is Ru64, with its lowest 32 atoms held, in a cell of 1.02 nm² by 25 Å, with a dipole correction. Its k-mesh is 2×2 shifted for structures and 3×3 shifted for energies, which are extrapolated from a Gaussian smearing of 0.2 eV. Each energy had a search for lower electronic states. rev-vdW-DF2's also tested for a magnet, and the other methods have spin only where it found one. Wavenumbers are with the slab held still, so by the reduced mass the stretch of a bond to one of its atoms is too low, by up to about half where that atom is much the lighter. Reactants and products are each at their lowest found, and apart, from runs that aren't among those timed here. Atoms count as bonded within 1.22 times the sum of their covalent radii plus 0.1 Å, and hollows of different stacking aren't told apart.", "search": "The learned potential PET-MAD began 18 scans and 40 guesses with the bonds half made, and refined the lowest, which it also tried at 24 other places. Another learned potential climbed from 32 copies of the lowest tops. DFT tried 2 of the lowest paths, and a lower one may exist. Moves between sites and conformers are taken to be faster than the step. One calculator jumped between all these structures, which is the likely cause of any warning on its trajectory's energy.", "known_errors": ["Against 15 barriers of small molecules on Ru, Rh, Ir and NiAl, derived from measurements (three are those of functionals that match molecular beams, one of them RPBE), the mean absolute error was 0.41 eV (46% of the mean size) in rev-vdW-DF2, 0.50 (55%) in r²SCAN+rVV10, 0.35 (39%) in optB88-vdW and 0.16 (18%) in RPBE. On average rev-vdW-DF2 put the 7 from the gas 0.56 eV (77%) too low, the 5 splittings on the surface 0.29 eV (31%) too low and the 3 recombinations 0.28 eV (22%) too high. In rev-vdW-DF2, 29 differences between them of over 0.2 eV (0.87 on average) were 58% off, and 86% had the right sign. So rev-vdW-DF2 missed our pass mark (0.2 eV and 25%, with differences under 50% off and 85% right in sign). RPBE met it. Trends between faces are barely tested. No measured case had a halogen, a precursor or a large ligand, or was on Mo or a silicide.", "A random 162 steps were searched again on PET-MAD alone, about three times as hard and from another seed. In rev-vdW-DF2 its top was over 0.1 eV lower (about 14% of a typical barrier) in 24, and that much higher in 11. Only 10 of the lower ones were converged saddles that lead to the products, and those were at most 0.5 eV lower.", "As a test of the program alone, VASP made r²SCAN+rVV10 single points on the same structures for 1099 steps of smaller fragments without spin. Its barriers differed from our DFT code's by a mean 0.004 eV (0.6% of their mean size), and by at most 0.03."], "outcome": "The top is a saddle that was converged on DFT's forces, with a negative curvature along its mode. DFT relaxations from its two sides gave the structures before and after it. Those could stop at 0.05 eV/Å, so either may be a shelf and no true minimum.", "top_above_the_reactants_eV": {"rev-vdW-DF2": 0.65, "r²SCAN+rVV10": 0.71, "optB88-vdW": 0.61, "RPBE": 0.71, "range": "0.10 eV, 15% of their mean size (0.10 eV without RPBE)"}, "reaction_energy_eV": {"rev-vdW-DF2": -0.51, "r²SCAN+rVV10": -0.61, "optB88-vdW": -0.54, "RPBE": -0.62, "range": "0.11 eV, 19% of their mean size (0.10 eV without RPBE)", "signs": "agree"}, "rates": {"about": "By transition-state theory, at kT/h over the highest in free energy of the top and the two sides, with no tunnelling, diffusion or count of equivalent paths. Where two fragments meet, a constant is per site, and is to be multiplied by both coverages. The adsorbate's atoms vibrate harmonically on a rigid slab, with imaginary modes and those under 50 cm⁻¹ raised to that, which understates the entropy of what is loosely bound.", "°C": [200, 300, 400], "forward": {"rev-vdW-DF2_zero_point_change_to_the_top_eV": -0.08, "rev-vdW-DF2_prefactor_over_the_top_at_300_°C_per_s": "1.1e+13", "log10_rate_constant_per_s": {"rev-vdW-DF2": [6.9, 8.1, 8.9], "r²SCAN+rVV10": [6.3, 7.5, 8.4], "optB88-vdW": [7.3, 8.4, 9.1], "RPBE": [6.3, 7.5, 8.4], "range": [1.0, 0.9, 0.7], "range_without_RPBE": [1.0, 0.9, 0.7]}}, "backward": {"rev-vdW-DF2_zero_point_change_to_the_top_eV": -0.03, "rev-vdW-DF2_prefactor_over_the_top_at_300_°C_per_s": "7.7e+11", "log10_rate_constant_per_s": {"rev-vdW-DF2": [-0.2, 1.9, 3.4], "r²SCAN+rVV10": [-1.9, 0.5, 2.2], "optB88-vdW": [-0.1, 2.0, 3.4], "RPBE": [-2.0, 0.5, 2.2], "range": [1.9, 1.5, 1.2], "range_without_RPBE": [1.8, 1.5, 1.2]}}}, "in_rev-vdW-DF2": {"apart": {"CH2C(C)C(C)CO*": "C to 3 Ru (×2); C to 1 Ru (×4)", "CH2C(C)CC*": "C to 3 Ru (×2); C to 2 Ru; C to 1 Ru (×2)", "CO*": "C to 1 Ru"}, "along_the_path": {"before": {"eV_against_the_top_on_the_structures_mesh": -0.38, "parting_C6–C8_Å": 1.54, "bonded": "C to 3 Ru (×2); C to 1 Ru (×4)"}, "top": {"eV_against_the_top_on_the_structures_mesh": 0.0, "parting_C6–C8_Å": 2.05, "bonded": "C to 3 Ru (×2); C to 1 Ru (×4)"}, "after": {"eV_against_the_top_on_the_structures_mesh": -0.46, "parting_C6–C8_Å": 3.21, "bonded": "C to 3 Ru (×2); C to 1 Ru (×4)"}}, "at_the_top": {"bonds_to_the_slab_Å": {"C1–Ru(s)": [2.01, 2.01, 2.11], "C2–Ru(s)": [2.2], "C3–Ru(s)": [2.23], "C6–Ru(s)": [2.17], "C7–Ru(s)": [2.02, 2.03, 2.18], "C8–Ru(s)": [1.99]}, "own_bonds_Å": {"C1–C2": 1.47, "C2–C3": 1.48, "C3–H4": 1.1, "C3–H5": 1.1, "C2–C6": 1.45, "C6–C7": 1.39, "C8–O9": 1.17}, "bader_charge_e": -1.4, "bader_charges_e": {"C1": -0.49, "C2": -0.02, "C3": -0.15, "H4": 0.05, "H5": 0.04, "C6": -0.15, "C7": -0.44, "C8": 0.86, "O9": -1.1}, "work_function_eV": {"clean": 5.3, "with_it": 5.42}, "d_band_centre_of_the_bonded_atoms_when_clean_eV": -1.46, "largest_move_of_a_slab_atom_Å": 0.12, "wavenumbers_cm-1": "390i 69 172 218 249 312 358 369 417 426 454 490 514 551 605 612 635 840 925 952 1134 1167 1294 1399 1827 2989 3058", "structure_Å": "C1 0.00 0.00 1.26; C2 1.27 -0.10 2.01; C3 2.07 1.12 2.21; H4 2.98 0.98 2.81; H5 1.49 1.97 2.56; C6 1.87 -1.42 2.00; C7 1.42 -2.54 1.33; C8 3.91 -1.28 2.06; O9 4.35 -1.47 3.13; Ru(s) -1.39 -0.88 0.11; Ru(s) 1.41 -0.86 -0.05; Ru(s) -0.01 1.59 0.04; Ru(s) 2.71 1.49 0.10; Ru(s) -0.03 -3.26 0.10; Ru(s) 2.79 -3.29 0.04; Ru(s) 4.10 -0.87 0.12"}}, "run_times": ["a search for a fragment's poses with the learned potential PET-MAD (73 atoms): 465 s on 16 vCPUs (AMD EPYC).", "a search for a step's saddles with the learned potential PET-MAD (73 atoms): 548 s on 16 vCPUs (AMD EPYC).", "rev-vdW-DF2 search for a saddle and its ends in our DFT code, with the learned potential PET-MAD choosing the steps (73 atoms): 486 s on 16 vCPUs (AMD EPYC).", "rev-vdW-DF2 relaxation of a slab in our DFT code (64 atoms): 29 s on 16 vCPUs (AMD EPYC).", "rev-vdW-DF2 single point on a slab in our DFT code, with a search for lower electronic states, 3 runs (64 to 73 atoms): 18 to 319 s each on 16 vCPUs (AMD EPYC).", "r²SCAN+rVV10 single point on a slab in our DFT code, with a search for lower electronic states, 2 runs (64 to 73 atoms): 115 to 140 s each on 16 vCPUs (AMD EPYC).", "optB88-vdW single point on a slab in our DFT code, with a search for lower electronic states, 2 runs (64 to 73 atoms): 35 to 64 s each on 16 vCPUs (AMD EPYC).", "RPBE single point on a slab in our DFT code, with a search for lower electronic states, 2 runs (64 to 73 atoms): 31 to 45 s each on 16 vCPUs (AMD EPYC).", "searches for saddles and their ends with a learned potential, and not DFT (73 atoms): 20 s on one shared H100.", "rev-vdW-DF2 force constants of an adsorbate by finite differences in our DFT code, 2 runs (73 atoms): 399 to 617 s each on 16 vCPUs (AMD EPYC)."]}